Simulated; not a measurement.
{"formula": "PtGe13Si17P", "space_group": "Pm", "property": "electric field gradients and quadrupole couplings", "method": {"name": "r²SCAN", "program": "dft", "known_error": "In our tests on 74 crystals, 83 quadrupole couplings of various elements lay typically 10% from the measured ones, and within 25% four times in five, though small ones can be far off."}, "notes": ["The gradients are for atoms at rest. Vzz is the tensor's principal value of largest size. A coupling is the size of eQVzz/h, for the isotope's tabulated quadrupole moment Q (Stone, IAEA, INDC(NDS)-0833, 2021). A site's number counts its element's sites in the structure's order.", "Spin–orbit coupling is left out, which can move the gradients at and beside Pt. In our tests it moved some heavy elements' by next to nothing, and Bi's in Bi₂Se₃ by over half."], "caution": "Some of these results are doubtful; see the notes after them.", "structure": {"cell": {"a": 5.52, "b": 3.885, "c": 31.268, "beta": 91.26}, "sites": [["Pt", "1a", -0.0013, 0, -0.0005], ["Ge", "1a", 0.0447, 0, 0.7551], ["Ge", "1a", -0.008, 0, 0.2545], ["Ge", "1a", 0.0248, 0, 0.5063], ["Ge", "1a", 0.2324, 0, 0.1894], ["Ge", "1a", 0.2643, 0, 0.4413], ["Ge", "1a", 0.3014, 0, 0.8198], ["Ge", "1a", 0.2954, 0, 0.6915], ["Ge", "1b", 0.4614, 0.5, 0.0659], ["Ge", "1b", 0.4899, 0.5, 0.3188], ["Ge", "1b", 0.5645, 0.5, 0.8186], ["Ge", "1b", 0.5543, 0.5, 0.9435], ["Ge", "1b", 0.7301, 0.5, 0.2539], ["Ge", "1b", 0.7616, 0.5, 0.5062], ["Si", "1a", -0.0018, 0, 0.3795], ["Si", "1a", 0.0311, 0, 0.6295], ["Si", "1a", 0.0595, 0, 0.8828], ["Si", "1a", 0.2032, 0, 0.0653], ["Si", "1a", 0.2385, 0, 0.3184], ["Si", "1a", 0.2794, 0, 0.5693], ["Si", "1a", 0.9667, 0, 0.1273], ["Si", "1b", 0.5233, 0.5, 0.5696], ["Si", "1b", 0.4837, 0.5, 0.1901], ["Si", "1b", 0.5161, 0.5, 0.442], ["Si", "1b", 0.5482, 0.5, 0.6921], ["Si", "1b", 0.7231, 0.5, 0.1292], ["Si", "1b", 0.794, 0.5, 0.7544], ["Si", "1b", 0.7559, 0.5, 0.3807], ["Si", "1b", 0.7866, 0.5, 0.6303], ["Si", "1b", 0.7712, 0.5, 0.0126], ["Si", "1b", 0.8157, 0.5, 0.8823], ["P", "1a", 0.2887, 0, 0.9439]], "relaxed_in": "r²SCAN", "starting_structure": "a calculated one from the Open Quantum Materials Database"}, "values": {"sites": {"Pt": {"Vzz_1e21_V_per_m2": null}, "Ge1": {"Vzz_1e21_V_per_m2": -2.84, "asymmetry": 1.0, "isotope": "73Ge", "quadrupole_coupling_size_MHz": 13.5, "highest_NQR_line_MHz": 2.05}, "Ge2": {"Vzz_1e21_V_per_m2": 1.51, "asymmetry": 0.81, "Vzz_axis": "towards a neighbouring Ge", "isotope": "73Ge", "quadrupole_coupling_size_MHz": 7.17, "highest_NQR_line_MHz": 1.13}, "Ge3": {"Vzz_1e21_V_per_m2": -1.44, "asymmetry": 0.8, "Vzz_axis": "towards a neighbouring Si", "isotope": "73Ge", "quadrupole_coupling_size_MHz": 6.82, "highest_NQR_line_MHz": 1.08}, "Ge4": {"Vzz_1e21_V_per_m2": 3.23, "asymmetry": 0.43, "Vzz_axis": "towards a neighbouring Ge", "isotope": "73Ge", "quadrupole_coupling_size_MHz": 15.3, "highest_NQR_line_MHz": 2.52}, "Ge5": {"Vzz_1e21_V_per_m2": 2.93, "asymmetry": 0.17, "Vzz_axis": "towards a neighbouring Ge", "isotope": "73Ge", "quadrupole_coupling_size_MHz": 13.9, "highest_NQR_line_MHz": 2.31}, "Ge6": {"Vzz_1e21_V_per_m2": 1.07, "asymmetry": 0.89, "Vzz_axis": "towards a neighbouring Ge", "isotope": "73Ge", "quadrupole_coupling_size_MHz": 5.07, "highest_NQR_line_MHz": 0.788}, "Ge7": {"Vzz_1e21_V_per_m2": 2.85, "asymmetry": 0.09, "Vzz_axis": "towards a neighbouring Ge", "isotope": "73Ge", "quadrupole_coupling_size_MHz": 13.5, "highest_NQR_line_MHz": 2.25}, "Ge8": {"Vzz_1e21_V_per_m2": 3.1, "asymmetry": 0.71, "Vzz_axis": "towards a neighbouring Si", "isotope": "73Ge", "quadrupole_coupling_size_MHz": 14.7, "highest_NQR_line_MHz": 2.34}, "Ge9": {"Vzz_1e21_V_per_m2": 2.4, "asymmetry": 0.47, "Vzz_axis": "towards a neighbouring Ge", "isotope": "73Ge", "quadrupole_coupling_size_MHz": 11.4, "highest_NQR_line_MHz": 1.86}, "Ge10": {"Vzz_1e21_V_per_m2": -1.21, "asymmetry": 0.33, "Vzz_axis": "at 16° to its shortest bond (to Si)", "isotope": "73Ge", "quadrupole_coupling_size_MHz": 5.72, "highest_NQR_line_MHz": 0.946}, "Ge11": {"Vzz_1e21_V_per_m2": -11.0, "asymmetry": 0.59, "Vzz_axis": "along c", "isotope": "73Ge", "quadrupole_coupling_size_MHz": 52.0, "highest_NQR_line_MHz": 8.42}, "Ge12": {"Vzz_1e21_V_per_m2": 2.17, "asymmetry": 0.85, "Vzz_axis": "towards a neighbouring Ge", "isotope": "73Ge", "quadrupole_coupling_size_MHz": 10.3, "highest_NQR_line_MHz": 1.61}, "Ge13": {"Vzz_1e21_V_per_m2": -1.32, "asymmetry": 0.51, "Vzz_axis": "at 17° to its shortest bond (to Si)", "isotope": "73Ge", "quadrupole_coupling_size_MHz": 6.24, "highest_NQR_line_MHz": 1.02}, "Si1": {"Vzz_1e21_V_per_m2": 1.03, "asymmetry": 0.26}, "Si2": {"Vzz_1e21_V_per_m2": 0.93, "asymmetry": 0.43}, "Si3": {"Vzz_1e21_V_per_m2": 1.63, "asymmetry": 0.78}, "Si4": {"Vzz_1e21_V_per_m2": 2.08, "asymmetry": 0.51}, "Si5": {"Vzz_1e21_V_per_m2": -0.61, "asymmetry": 0.16}, "Si6": {"Vzz_1e21_V_per_m2": 0.65, "asymmetry": 0.11}, "Si7": {"Vzz_1e21_V_per_m2": 1.41, "asymmetry": 0.34}, "Si8": {"Vzz_1e21_V_per_m2": 0.75, "asymmetry": 0.14}, "Si9": {"Vzz_1e21_V_per_m2": -0.96, "asymmetry": 0.38}, "Si10": {"Vzz_1e21_V_per_m2": -0.85, "asymmetry": 0.45}, "Si11": {"Vzz_1e21_V_per_m2": -0.68, "asymmetry": 0.86}, "Si12": {"Vzz_1e21_V_per_m2": 1.03, "asymmetry": 0.11}, "Si13": {"Vzz_1e21_V_per_m2": -0.84, "asymmetry": 0.67}, "Si14": {"Vzz_1e21_V_per_m2": 0.83, "asymmetry": 0.09}, "Si15": {"Vzz_1e21_V_per_m2": -0.1, "asymmetry": 0.32}, "Si16": {"Vzz_1e21_V_per_m2": 2.84, "asymmetry": 0.56}, "Si17": {"Vzz_1e21_V_per_m2": -0.74, "asymmetry": 0.74}, "P": {"Vzz_1e21_V_per_m2": -5.32, "asymmetry": 0.34}}}, "ground_state": {"method": "r²SCAN", "program": "dft", "energy_above_hull_meV_per_atom": 50, "magnetic_order": "none"}, "notes_on_the_results": {"notes": ["In 10²¹ V/m², Vzz comes out as −45.7 (asymmetry 0.86) at Pt. That isn't given as a value, since it's what is left of large parts that cancel, on which our codes have disagreed.", "By Löwdin's projections, Ge11's p orbital along the axis of Vzz holds 0.97 electrons, and the two across it 0.80 each on average; Ge4's p orbital along the axis of Vzz holds 0.91 electrons, and the two across it 0.94 each on average; Ge8's p orbital along the axis of Vzz holds 0.92 electrons, and the two across it 0.95 each on average. These counts move charge from anions to cations, so they compare only between sites with like neighbours, and to about 0.03 electron. In our tests an imbalance of under 0.2 electron followed the gradient poorly.", "At Si1, Si2, Si3, Si4, Si5, Si6, Si7, Si8, Si9, Si10, Si11, Si12, Si13, Si14, Si15, Si16, Si17 and P, a coarser mesh of k-points may change the gradient by up to a quarter, or by 0.04 × 10²¹ V/m² where it is small.", "Where the asymmetry is near 1, Vzz's sign and axis say little."]}, "run_times": {"this_property": ["r²SCAN single point with electric field gradients, 2 runs (32 atoms): 42 s (80 k-points) and 80 s (160 k-points) on 16 vCPUs (Intel Xeon).", "r²SCAN single point (32 atoms, 140 k-points): 1.8 min on 16 vCPUs (Intel Xeon).", "Together these used 62 vCPU-minutes."]}}